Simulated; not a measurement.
{"formula": "Li4Al3Ge3O12I", "space_group": "P-43n", "property": "band gap", "method": {"name": "HSE06, without phonons or spin–orbit coupling, but for the values that name the coupling", "program": "dft", "known_error": "In our tests on crystals other than halides to which it gave 4 to 6 eV, HSE06 missed 14 measured band gaps by 0.4 eV on average, nearly always too narrow, and 28 edges of absorption by as much, either way."}, "notes": ["The change that spin–orbit coupling makes to the gap is from HSE06 made self-consistent with it.", "HSE06's band edges weren't searched for again with the coupling, so its gap with that may really be narrower."], "caution": "The crystal's structure or ground state is in some doubt; see the notes after the results.", "structure": {"cell": {"a": 8.725}, "sites": [["Li", "8e", 0.1897, 0.1897, 0.1897], ["Al", "6c", 0.25, 0.5, 0], ["Ge", "6d", 0.25, 0, 0.5], ["O", "24i", 0.0926, 0.3602, 0.6404], ["I", "2a", 0, 0, 0]], "relaxed_in": "r²SCAN", "starting_structure": "a calculated one from the Materials Project"}, "values": {"band_gap_eV": 4.63, "gap_type": "indirect, but nearly direct", "valence_top_at": "M", "conduction_bottom_at": "Γ", "least_direct_gap_eV": 4.65, "least_direct_gap_at": "Γ", "band_gap_with_spin_orbit_eV": 4.36, "gap_type_with_spin_orbit": "direct, or nearly so", "least_direct_gap_with_spin_orbit_eV": 4.36}, "ground_state": {"method": "r²SCAN", "program": "dft", "energy_above_hull_meV_per_atom": 0, "band_gap_eV": 3.91, "band_gap_with_spin_orbit_eV": 3.67, "magnetic_order": "none"}, "notes_on_the_results": {"notes": ["The remaining notes are on the crystal's structure and ground state.", "The competing phase LiI in space group P6_3mc has its ions in tetrahedra, and isn't the usual form, which is rock salt.", "The ground state's band edges weren't searched for again with spin–orbit coupling, so its gap with that may be too wide."]}, "run_times": {"this_property": ["HSE06 single point with band energies (46 atoms, 3×3×3 k-mesh, bands at 3 k-points): 37 s on 32 vCPUs (AMD EPYC).", "HSE06 single point (46 atoms, 2×2×2 k-mesh): 12 s on 16 vCPUs (AMD EPYC).", "HSE06+SOC single point (46 atoms, 2×2×2 k-mesh): 55 s on 32 vCPUs (AMD EPYC).", "Together these used 52 vCPU-minutes."]}}